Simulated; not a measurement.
{"material": "amorphous C₇₂B₂₈ at 2.901 g/cm³", "nominal_atomic_percent": {"B": 28.0, "C": 72.0}, "how_its_cells_were_made": "Learned potentials (NEPs) cooled 6 melts of about 100 atoms (starting temperature 4200 to 4800 K) at 9.2 to 39 K/ps, at the stated density. Of several coolings of each, the amorphous one of lowest energy was annealed by the learned potential PET-MAD. The amorphous ones were 6 from NEP89. VASP, in r²SCAN+rVV10 without spin, then relaxed each glass's atoms at 0 K. Springs hindered gas molecules from forming while it was hot. The density is an input. So fast a quench leaves far more dangling bonds than a real film has, and the composition may really crystallise or unmix.", "cell": "Number 3 of 6. One cell's values scatter about the glass's.", "atoms_in_the_cell": {"B": 28, "C": 72}, "structure": {"method": "A learned potential's quench, last relaxed in r²SCAN+rVV10 by our DFT code.", "cubic_cell_side_angstrom": 8.743, "positions_angstrom": {"B": [[8.46, 4.83, 7.46], [4.03, 7.84, 5.72], [5.52, 6.23, 7.23], [8.33, 6.91, 5.25], [1.4, 7.23, 6.16], [5.29, 8.11, 7.6], [3.08, 5.03, 8.32], [7.4, 8.66, 7.22], [6.67, 3.39, 5.19], [2.12, 2.59, 1.46], [2.3, 4.5, 6.82], [1.58, 1.49, 6.32], [3.17, 8.51, 1.22], [6.0, 6.21, 2.41], [4.57, 0.26, 2.74], [1.11, 7.3, 2.21], [6.34, 1.98, 0.71], [0.86, 0.34, 0.0], [1.95, 5.46, 4.03], [8.33, 2.9, 0.36], [5.58, 1.91, 7.57], [6.36, 4.03, 1.71], [3.07, 5.15, 5.48], [0.66, 1.65, 3.62], [2.39, 8.67, 8.34], [6.68, 6.47, 5.7], [1.72, 3.98, 8.51], [3.51, 3.43, 5.81]], "C": [[1.23, 1.41, 1.91], [3.38, 6.12, 1.76], [6.3, 0.34, 2.96], [0.99, 6.1, 1.08], [8.27, 7.51, 2.82], [1.61, 8.53, 5.26], [4.79, 3.23, 6.91], [6.23, 5.39, 8.41], [8.42, 3.84, 3.18], [5.96, 4.05, 6.39], [7.0, 2.83, 8.13], [5.87, 2.72, 2.27], [7.2, 8.37, 1.92], [4.64, 5.28, 2.05], [6.26, 0.87, 5.33], [4.67, 6.93, 4.36], [6.7, 1.85, 3.21], [2.09, 1.25, 7.81], [1.88, 7.29, 7.71], [5.9, 7.4, 4.76], [7.9, 4.15, 4.59], [4.22, 7.21, 7.06], [3.76, 7.15, 0.7], [7.72, 4.79, 2.25], [8.18, 0.62, 8.34], [1.32, 4.1, 3.39], [3.6, 7.73, 3.6], [6.91, 4.26, 7.53], [1.64, 0.05, 1.39], [7.73, 5.66, 4.56], [1.57, 5.73, 5.61], [4.5, 5.58, 4.96], [4.51, 2.77, 2.74], [0.81, 6.69, 8.49], [3.26, 6.64, 8.07], [8.16, 2.03, 7.6], [3.24, 1.37, 4.43], [7.41, 6.08, 3.13], [4.57, 0.39, 0.94], [8.27, 6.55, 7.94], [4.3, 4.0, 8.54], [0.19, 2.27, 6.47], [3.82, 4.43, 4.35], [3.83, 2.67, 0.13], [2.29, 5.19, 1.16], [8.49, 1.88, 1.53], [2.49, 2.31, 5.26], [1.34, 2.91, 4.41], [0.31, 3.45, 5.47], [5.52, 5.37, 5.99], [2.33, 3.97, 2.2], [2.55, 6.71, 3.02], [6.39, 2.04, 4.66], [4.79, 1.61, 0.28], [8.14, 2.32, 2.93], [7.32, 6.2, 0.31], [6.63, 8.55, 4.33], [6.06, 0.59, 6.79], [3.99, 1.58, 3.29], [2.43, 2.47, 8.62], [7.51, 0.84, 0.97], [0.58, 0.31, 4.42], [3.06, 8.69, 4.8], [8.43, 5.29, 1.06], [5.22, 7.85, 0.46], [3.86, 4.09, 2.85], [6.42, 7.24, 1.22], [0.22, 4.22, 0.1], [5.36, 4.66, 0.68], [8.17, 8.12, 4.26], [0.81, 4.57, 6.31], [7.87, 7.27, 6.71]]}}, "density": {"method": "It's an input.", "g_per_cm3": 2.9}, "pressure": {"method": "The static pressure at that density, in r²SCAN+rVV10 by our DFT code.", "known_error": "It was within 1.5 GPa of VASP's in 19 films. It depends on the quench, and isn't a prediction of a deposited film's stress.", "gpa": 4.3}, "thermal_conductivity": {"method": "Calculated by the harmonic theory of Allen and Feldman, in r²SCAN+rVV10 without spin, by our plane-wave PAW DFT code. That relaxed the cell's atoms again at its volume, to 0.003 eV/Å, and found its force constants by perturbation theory, at 500 eV and the k-point (¼, ¼, ¼). They were interpolated to 4×4×4 wavevectors, with the long-ranged forces of the Born charges. A mode's diffusivity sums its couplings to the others by the heat flux, and we gave that sum's delta function a Gaussian's standard deviation of 2.7 meV, which is four spacings of the lower half of the modes. The modes have Bose–Einstein statistics, and the structure is frozen at every temperature. Anharmonicity, the long free paths of sound waves, any electrons' heat and a film's interfaces are left out.", "known_error": "It failed its check, and can read far too low. For 17 films of silicon nitride, silicon and carbon at room temperature, it gave a median 0.7 of the measured value, and 0.4 to 1.0 for eight in ten. It told them apart no better than one constant does. Hydrogenated silicon came out at a third of the measured value, and a bulk diamond-like carbon at under a tenth. Three carbon films read 0.8 to 1.5 at room temperature, and 0.4 to 0.9 at 100 K.", "cautions": ["Some of these results are doubtful; see the notes after them."], "at_300_k_w_per_m_k": 2.05, "along_x_y_and_z_at_300_k_w_per_m_k": [1.86, 2.27, 2.01], "by_temperature_w_per_m_k": {"100 K": 0.441, "150 K": 0.872, "200 K": 1.31, "250 K": 1.71, "300 K": 2.05, "400 K": 2.54, "500 K": 2.85, "600 K": 3.06}, "notes_on_the_results": {"cautions": ["In this cell, halving or doubling the Gaussian changes the value at 300 K by 10%.", "In this cell, halving or doubling the Gaussian changes the value at 100 K by 34%."]}}, "dielectric_response": {"method": "Perturbation theory in r²SCAN+rVV10 by our DFT code, on a shifted 2×2×2 mesh, with the ions' part from the harmonic modes at Γ. One soft mode can dominate that part in a cell.", "known_error": "These weren't checked against measurements, and defect levels in a quenched cell's gap can inflate them. In 16 cells the electronic constant was a median 7% above that of a method in VASP, and the static one 11%.", "electronic_dielectric_constant": 13.4, "static_dielectric_constant": 18.5, "mean_born_charges_e": {"B": 1.09, "C": -0.42}}, "run_times": ["r²SCAN+rVV10 relaxation, perturbation theory with a field and Allen–Feldman sums in our DFT code (100 atoms): 394 s on 16 vCPUs (AMD EPYC)."]}